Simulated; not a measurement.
{"formula": "Ag3Sn2Ge3P6", "space_group": "I-43m", "property": "infrared spectrum", "method": {"name": "r²SCAN, from the harmonic vibrations at Γ and the Born charges", "program": "dft", "known_error": "In our tests of r²SCAN on 200 measured infrared and Raman lines of 41 crystals, half of the frequencies were within 1.6% and nine in ten within 7%, soft ones worst, but no intensity was compared with a measurement."}, "notes": ["By symmetry, the optical modes are 4A1 + 6E, seen in Raman spectra alone; 12T2, seen in both Raman and infrared spectra; and 2A2 + 9T1, seen in neither.", "Only a few kinds of bond are examined in naming a mode's motion, so it may also stretch others.", "The lines are at their harmonic, transverse frequencies. Stability away from Γ wasn't calculated. Intensities are areas, averaged over directions and for a mole of the formula as it's written. A relative one has the largest as 100, and is null where symmetry forbids the line. Only the main shares of the kinetic energy are given.", "The values leave out spin–orbit coupling."], "caution": "The crystal's structure or ground state is in some doubt; see the notes after the results.", "structure": {"cell": {"a": 10.541}, "sites": [["Ag", "12e", 0.1941, 0, 0], ["Sn", "8c", 0.2064, 0.2064, 0.2064], ["Ge", "12d", 0.25, 0.5, 0], ["P", "24g", 0.1253, 0.1253, 0.6341]], "relaxed_in": "r²SCAN", "starting_structure": "a measured one from the Crystallography Open Database"}, "values": {"infrared_active_lines": 12, "strongest_line_cm-1": 349, "its_intensity_km_per_mol": 1373, "total_intensity_km_per_mol": 2672, "highest_polar_longitudinal_frequency_cm-1": 375, "lines": [{"frequency_cm-1": 46, "symmetry": "T1", "relative_intensity": null, "raman_active": false, "kinetic_energy": "Ag 93%"}, {"frequency_cm-1": 54, "symmetry": "T2", "relative_intensity": 4, "raman_active": true, "kinetic_energy": "Ag 50%, Sn 30%"}, {"frequency_cm-1": 69, "symmetry": "E", "relative_intensity": null, "raman_active": true, "kinetic_energy": "Ag 81%"}, {"frequency_cm-1": 74, "symmetry": "T1", "relative_intensity": null, "raman_active": false, "kinetic_energy": "Ag 62%, Sn 30%"}, {"frequency_cm-1": 86, "symmetry": "A2", "relative_intensity": null, "raman_active": false, "kinetic_energy": "Ge 72%, P 28%"}, {"frequency_cm-1": 89, "symmetry": "T1", "relative_intensity": null, "raman_active": false, "kinetic_energy": "Sn 40%, Ag 35%, Ge 15%"}, {"frequency_cm-1": 92, "symmetry": "T2", "relative_intensity": 0, "raman_active": true, "kinetic_energy": "Ag 66%, Sn 23%"}, {"frequency_cm-1": 98, "symmetry": "T2", "relative_intensity": 3, "raman_active": true, "kinetic_energy": "Ag 48%, Sn 37%"}, {"frequency_cm-1": 99, "symmetry": "E", "relative_intensity": null, "raman_active": true, "kinetic_energy": "Sn 82%"}, {"frequency_cm-1": 102, "symmetry": "A1", "relative_intensity": null, "raman_active": true, "kinetic_energy": "Sn 78%"}, {"frequency_cm-1": 109, "symmetry": "T2", "relative_intensity": 0, "raman_active": true, "kinetic_energy": "Ag 31%, Sn 30%, Ge 25%"}, {"frequency_cm-1": 118, "symmetry": "T2", "relative_intensity": 1, "raman_active": true, "kinetic_energy": "Ag 57%, Ge 20%, Sn 17%"}, {"frequency_cm-1": 120, "symmetry": "T1", "relative_intensity": null, "raman_active": false, "kinetic_energy": "Ge 70%, P 27%"}, {"frequency_cm-1": 138, "symmetry": "T1", "relative_intensity": null, "raman_active": false, "kinetic_energy": "Ge 56%, P 21%, Sn 17%"}, {"frequency_cm-1": 140, "symmetry": "A1", "relative_intensity": null, "raman_active": true, "kinetic_energy": "Ag 87%"}, {"frequency_cm-1": 151, "symmetry": "E", "relative_intensity": null, "raman_active": true, "kinetic_energy": "Ge 70%, P 24%"}, {"frequency_cm-1": 165, "symmetry": "T2", "relative_intensity": 1, "raman_active": true, "kinetic_energy": "Ge 68%, P 22%"}, {"frequency_cm-1": 176, "symmetry": "T2", "relative_intensity": 0, "raman_active": true, "kinetic_energy": "Ge 57%, P 24%"}, {"frequency_cm-1": 273, "symmetry": "T1", "relative_intensity": null, "raman_active": false, "kinetic_energy": "P 90%"}, {"frequency_cm-1": 284, "symmetry": "T2", "relative_intensity": 6, "raman_active": true, "kinetic_energy": "P 91%"}, {"frequency_cm-1": 290, "symmetry": "T2", "relative_intensity": 51, "raman_active": true, "kinetic_energy": "P 84%"}, {"frequency_cm-1": 293, "symmetry": "A1", "relative_intensity": null, "raman_active": true, "kinetic_energy": "P 97%"}, {"frequency_cm-1": 308, "symmetry": "T1", "relative_intensity": null, "raman_active": false, "kinetic_energy": "P 94%", "motion": "stretches Ge–P"}, {"frequency_cm-1": 316, "symmetry": "E", "relative_intensity": null, "raman_active": true, "kinetic_energy": "P 88%"}, {"frequency_cm-1": 335, "symmetry": "E", "relative_intensity": null, "raman_active": true, "kinetic_energy": "P 90%", "motion": "stretches Ge–P"}, {"frequency_cm-1": 341, "symmetry": "A1", "relative_intensity": null, "raman_active": true, "kinetic_energy": "P 91%"}, {"frequency_cm-1": 349, "symmetry": "T2", "relative_intensity": 100, "raman_active": true, "kinetic_energy": "P 64%, Ge 36%", "motion": "stretches Ge–P"}, {"frequency_cm-1": 352, "symmetry": "E", "relative_intensity": null, "raman_active": true, "kinetic_energy": "P 88%", "motion": "stretches Ge–P"}, {"frequency_cm-1": 353, "symmetry": "A2", "relative_intensity": null, "raman_active": false, "kinetic_energy": "P 72%, Ge 28%", "motion": "stretches Ge–P"}, {"frequency_cm-1": 357, "symmetry": "T1", "relative_intensity": null, "raman_active": false, "kinetic_energy": "P 74%, Ge 26%", "motion": "stretches Ge–P"}, {"frequency_cm-1": 358, "symmetry": "T2", "relative_intensity": 6, "raman_active": true, "kinetic_energy": "P 74%, Ge 26%", "motion": "stretches Ge–P"}, {"frequency_cm-1": 370, "symmetry": "T1", "relative_intensity": null, "raman_active": false, "kinetic_energy": "P 75%, Ge 25%", "motion": "stretches Ge–P"}, {"frequency_cm-1": 374, "symmetry": "T2", "relative_intensity": 20, "raman_active": true, "kinetic_energy": "P 78%, Ge 22%", "motion": "stretches Ge–P"}]}, "ground_state": {"method": "r²SCAN", "program": "dft", "energy_above_hull_meV_per_atom": 0, "magnetic_order": "none"}, "notes_on_the_results": {"notes": ["The Born charges, as means over directions and each element's atoms, are 1.00 for Ag, 1.30 for Sn, 1.82 for Ge and −1.84 for P. A line's dipole needn't follow from the mean Born charges, since their principal values run from 0.45 to 1.29 for Ag, from 0.99 to 1.91 for Sn, from 0.70 to 2.38 for Ge and from −2.29 to −1.50 for P. A flat surface's strongest phonon polariton, at which the permittivity is −1, lies at 353 cm⁻¹.", "The remaining notes are on the crystal's structure and ground state.", "The ground state's band edges weren't searched for again with spin–orbit coupling, so its gap with that may be too wide.", "In r²SCAN, a gap as narrow as this crystal's is often half the real one, or less."]}, "run_times": {"this_property": ["r²SCAN DFPT Γ-point phonons, permittivity and Born charges with their ground state (28 atoms, 4×4×4 k-mesh, further k-points of its own for the field's response): 6.7 min on 16 vCPUs (AMD EPYC)."]}}